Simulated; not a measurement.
{"formula": "KB6", "space_group": "Pm-3m", "property": "orbital make-up of the electronic states", "method": {"name": "r²SCAN, with Löwdin's projections of the states", "program": "our DFT code", "known_error": "In our tests on 61 crystals, our DFT code and VASP agreed within 0.05 eV on a centre and 1 point on a share nine times in ten, but another choice of orbitals often changes a share by 10 to 60% of itself, and typically moves a centre by 0.1 eV, or by 0.3 for an early metal's d and 0.7 for a metal's p."}, "notes": ["Our DFT code projects the states on free atoms' orbitals, made orthogonal by Löwdin's method, and our own script averages over energy, so counts and shares are approximate.", "A shell's centre is the mean energy of the middle 80% of its filled states, over all its element's atoms, and its marks are the means around their 10% and 90% points. Its count includes its share of the bonds, so a formally empty shell has one too.", "Energies are from the Fermi level, and states are counted down to −17 eV. A shell may have gaps between its marks, so its centre is a mean and needn't be a level. Weight in a distant band can pull a mark far out, and the centre too.", "Densities of states are of both spins, and are converged to about 5%, except beside narrow peaks and in dips. Those at the Fermi level are averaged over about 0.1 eV, so beside a steep edge they take in its tail.", "The empty d shell of K isn't projected on, though those of Ca, Sr and Ba are. So the other atoms' figures take in part of that weight, and can read up to about a fifth higher than they would beside one of those three.", "The rest of the states lies in shells that aren't named, such as most elements' outer s, or in no orbital, as between the atoms. Most metals' empty p shells aren't projected on, so their neighbours' counts and shares take in part of that weight."], "structure": {"cell": {"a": 4.211}, "sites": [["K", "1a", 0, 0, 0], ["B", "6f", 0.199, 0.5, 0.5]], "relaxed_in": "r²SCAN", "starting_structure": "a calculated one from the Materials Project"}, "values": {"filled_shells": {"K 3p": {"electrons_per_atom": 6.0, "centre_eV": -12.37, "lower_mark_eV": -12.6, "upper_mark_eV": -11.5}, "B 2p": {"electrons_per_atom": 2.4, "centre_eV": -3.26, "lower_mark_eV": -9.8, "upper_mark_eV": -0.5}}, "states_at_the_fermi_level_per_eV_per_atom": 0.17, "mean_states_per_eV_per_atom_in_ranges_from_the_fermi_level": {"−1.5 to 0 eV": 0.49, "−0.3 to 0 eV": 0.32, "0 to 0.3 eV": 0.14, "0 to 1.5 eV": 0.095}, "shares_at_the_fermi_level_percent": {"B 2p": 97, "the rest": 3}, "states_at_the_fermi_level_per_eV_per_atom_of_its_element": {"B 2p": 0.19}}, "ground_state": {"method": "r²SCAN", "program": "our DFT code", "energy_above_hull_meV_per_atom": 0, "magnetic_order": "none"}, "notes_on_the_results": {"notes": ["Within 1.5 eV of the Fermi level the density of states, per eV and atom and averaged over about 0.1 eV, is highest (0.73) at −0.65 eV. It stays above half of that from −1.83 to −0.18 eV. Within 1.5 eV of the Fermi level it is lowest (0.000) at the upper end of that range."]}, "run_times": {"this_property": ["Our DFT code, r²SCAN single point with density of states (7 atoms, 9×9×9 k-mesh, 16×16×16 k-mesh for the density of states): 7 s on 4 vCPUs (AMD EPYC)."]}}